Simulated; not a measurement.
{"formula": "NiRhPdAl", "space_group": "F-43m", "property": "relaxed structure and formation energy", "method": {"name": "r²SCAN", "program": "dft", "known_error": "On magnetic metals in our tests, it missed measured formation enthalpies by 0.08 eV per atom and volumes by 2% on average. Its competing phases and elements may have used any of our builds. Put on one zero, their energies agreed within 0.13 meV per atom in nine of ten, but about one magnetic run in fifty ended in another state."}, "notes": ["A learned potential took the relaxation's first steps, and DFT finished it. No distortion of lower symmetry was looked for, except any that an order of spins or orbitals brings, so the crystal may be unstable against one.", "The hull is built from a list of measured and predicted phases of these elements, in the same method. Most of those were relaxed by a learned potential and then loosely by DFT, which in a few left the potential's cell as it was.", "In our tests the cohesive energies of 22 transition metals missed by 0.4 eV per atom on average, and a compound carries its elements' errors in proportion.", "The states at the Fermi level are averaged over about 0.1 eV.", "Our list of phases has no other structure of this formula, so none was compared.", "r²SCAN can give a metal moments that are too large, or that the real one lacks, and can choose the wrong order."], "caution": "Some of these results are doubtful; see the notes after them.", "structure": {"cell": {"a": 5.943}, "sites": [["Ni", "4a", 0, 0, 0], ["Rh", "4c", 0.25, 0.25, 0.25], ["Pd", "4d", 0.75, 0.75, 0.75], ["Al", "4b", 0.5, 0.5, 0.5]], "relaxed_in": "r²SCAN", "before_relaxation": {"source": "a calculated one from the Alexandria database", "space_group": "F-43m", "cell": {"a": 6.002}, "sites": [["Ni", "4a", 0, 0, 0], ["Rh", "4c", 0.25, 0.25, 0.25], ["Pd", "4d", 0.75, 0.75, 0.75], ["Al", "4b", 0.5, 0.5, 0.5]]}}, "values": {"formation_energy_eV_per_atom": -0.532, "energy_above_hull_meV_per_atom": 82, "cohesive_energy_eV_per_atom": 4.98, "band_gap_eV": 0.0, "states_at_fermi_level_per_eV_per_atom": 0.59, "unenhanced_sommerfeld_coefficient_mJ_per_K2_per_mol_of_atoms": 1.38, "density_g_per_cm3": 9.34, "volume_Å3_per_atom": 13.12, "magnetic_order": "antiferromagnetic", "kind_of_order_is_decided_in_this_method": false, "net_moment_μB_per_formula_unit": 0.0, "dimensions_of_bonding": 3, "is_polar": false, "nearest_neighbours_Å": {"Ni–Pd": 2.57, "Ni–Rh": 2.57, "Rh–Al": 2.57}, "neighbours": {"Ni": "4 Rh at 2.57 Å, 4 Pd at 2.57 Å and 6 Al at 2.97 Å", "Rh": "4 Al at 2.57 Å, 4 Ni at 2.57 Å and 6 Pd at 2.97 Å", "Pd": "4 Ni at 2.57 Å, 4 Al at 2.57 Å and 6 Rh at 2.97 Å", "Al": "4 Rh at 2.57 Å, 4 Pd at 2.57 Å and 6 Ni at 2.97 Å"}, "lowest_mixture_of_other_formulas": [{"formula": "NiRh6Al5", "space_group": "Cmmm", "share_of_atoms": 0.48, "formation_energy_eV_per_atom": -0.989, "structure_is_by_analogy": true}, {"formula": "Pd5Al", "space_group": "Pnma", "share_of_atoms": 0.3, "formation_energy_eV_per_atom": -0.463, "structure_is_from": "the Materials Project"}, {"formula": "Ni", "share_of_atoms": 0.17}, {"formula": "Ni4Rh", "space_group": "I4/m", "share_of_atoms": 0.05, "formation_energy_eV_per_atom": -0.002, "structure_is_from": "Alexandria"}], "energy_above_that_mixture_meV_per_atom": 82}, "notes_on_the_results": {"notes": ["The formation energy is relative to ferromagnetic fcc Ni, fcc Rh, fcc Pd (ferromagnetic in r²SCAN, unlike the real metal; the moments lower that metal by about 10 meV per Pd atom) and fcc Al.", "The magnetic order is undecided, since the lowest states are too close to rank with confidence.", "A non-collinear magnetic order, of which none was calculated, is likely to be lower.", "In its magnetic order, a distortion strains the crystal by up to 1.1%, which is averaged out in the structure that is given."]}, "run_times": {"relaxation_and_ground_state": ["The learned potential PET-OMat, first guess at the structure, which DFT may not use (4 atoms): 14 s on 4 vCPUs (Intel Xeon).", "r²SCAN single point, 5 runs: from 5 s (4 atoms, 6×6×6 k-mesh, spin-polarised) to 20 s (8 atoms, 512 k-points, spin-polarised, light settings) on 4 vCPUs, summing to 54 s.", "r²SCAN single point, 4 runs (spin-polarised): from 11 s (16 atoms, 256 k-points, light settings) to 47 s (16 atoms, 1,024 k-points) on 16 vCPUs (AMD EPYC), summing to 1.7 min.", "r²SCAN relaxation (4 atoms, 9×9×9 k-mesh, spin-polarised, 4 steps): 12 s on 4 vCPUs (Intel Xeon).", "r²SCAN relaxation, 4 runs (spin-polarised): from 11 s (4 atoms, 16×16×16 k-mesh, 4 steps) to 34 s (8 atoms, 2,048 k-points, 5 steps) on 16 vCPUs (AMD EPYC), summing to 86 s.", "r²SCAN single point with band energies (16 atoms, 1,024 k-points, bands at 112 k-points, spin-polarised): 96 s on 16 vCPUs (AMD EPYC).", "Together these used 82 vCPU-minutes."]}}